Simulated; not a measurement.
{"material": "perovskite CaHfO₃, as a (110) film at −2% biaxial strain", "wanted": "its permittivity, soft modes and gap, as a capacitor's dielectric", "series": ["perovskite CaMO₃, as a (110) film at −2% biaxial strain: M changes", "perovskite CaHfO₃, as a (hkl) film at −2% biaxial strain: the film's plane changes", "perovskite AHfO₃, as a (110) film at −2% biaxial strain: A changes", "perovskite CaHfO₃, as a (110) film under biaxial strain: the strain changes"], "method": "Plane-wave PAW DFT in VASP 6.6.1 (a patched build, r10), at 0 K and without spin, in a neutral periodic cell, Ca₄Hf₄O₁₂. It has a cutoff of 600 eV, mostly the GW potentials, a correction for Pulay stress, and 16 k-points, moved a quarter of a step off Γ. The learned potential PET-MAD searched for distortions from 34 shaken starts, in 2 orientations, and PBEsol relaxed its lowest minimum. Each functional relaxed the atoms and the lattice itself, and went on downhill wherever a vibration at Γ was unstable, alone or with a strain, whose stiffness was taken from the learned potential. So only distortions with this cell's period were tried. The film is a bulk cell with no surfaces, which can stretch and shear out of its plane. Its strain is counted from the stress-free cell's lattice in the same functional, made cubic at its own volume, and is positive in tension. Force constants are by central differences: along all 57 directions in PBEsol, and along the soft and polar ones (9 in r²SCAN+rVV10 and 8 in the LDA) in the others, with PBEsol's between the rest. Optical permittivities and Born charges are by perturbation theory, which VASP doesn't have for meta-GGAs. So each permittivity that is labelled r²SCAN+rVV10 has that functional's structure and forces, but PBEsol's optical part and Born charges on that structure. For fields of 1 MV/cm, the atoms are relaxed at fixed strain under the field's forces on their zero-field Born charges, with the symmetry that the field leaves. Gaps are on a finer mesh through Γ. A hybrid's is for the r²SCAN+rVV10 structure, as PBEsol's gap there plus the hybrid's change from it on a coarse mesh. The dielectric-dependent hybrid is PBE0 with its share of exact exchange set to 1 over PBEsol's mean optical permittivity there.", "definitions": "Permittivities are relative and at fixed strain, for one domain with classical ions at 0 K, and have no part from moving walls, hopping defects or carriers. a, b and c are the conventional axes of the ideal perovskite structure, as this cell deforms them. Where it shears them, values along a, b and c are along the three perpendicular directions that lie nearest to them. A mean is a third of the trace. A numerical range is for every force constant being 0.1 eV/Å² stiffer or softer, and a permittivity is given as over a value where a direction that carries a dipole is too flat to resolve. The permittivity between two fields is the change in electric displacement over the change in field, each applied to the relaxed cell. An axis's soft mode is the lowest transverse vibration that gives at least a tenth of the ions' permittivity along it, or else the one that gives most. Where several give about a tenth, a slight change in the forces can change which that is. Even with no strain, a film's plane can split equal vibrations, and so their share. A negative frequency is an imaginary one. A polar distortion is one that allows a polarisation which the ions on their ideal sites wouldn't, and may be only a dopant's off-centring. Shifts are from the nearest ideal sites, less the anions' mean shift. Their polarisation has no part from the electrons, and includes that of the atoms that move around a dopant or vacancy, which isn't ferroelectricity. Space groups hold within 0.012 Å, and coordinations are Hoppe's effective ones. A cell's framework is the bonds of the cations on Hf's sites, up to 1.3 times each one's mean length. The cell counts as its phase while it keeps most of the ideal framework's bonds, gains few others, and keeps roughly its shape, so it may be tilted, distorted, or rebuilt around a dopant.", "known_errors": ["Against measurements, where the first method is judged by marks that were set beforehand. In these checks alone, a cell with any polar distortion counts as having a 1/ε of 0, since none of the measured crystals is ferroelectric.", "1/ε of zirconates, hafnates, scandates and like perovskites at room temperature, in r²SCAN+rVV10, PBEsol and the LDA: 22 values are off by a mean 10%, 13% and 11%, or with signs −2.5%, −8% and −2.3% (mark 20%). That passes.", "1/ε between undoped oxides or their axes, in r²SCAN+rVV10, PBEsol and the LDA: 20 changes are off by 23%, 24% and 26% of their mean size (mark 50%); the sign is right in 20, 20 and 20 of 20 (mark 80%). That passes. Scored again afterwards, with each polar cell's own permittivity: 20 changes are off by 24%, 26% and 26% of their mean size; the sign is right in 20, 19 and 20 of 20.", "Anatase's soft mode under strain, with no measurement on strained rutile, in r²SCAN+rVV10, PBEsol and the LDA: 3 changes are off by 113%, 121% and 62% of their mean size (mark 50%); the sign is right in 3, 3 and 3 of 3 (mark 100%). That misses.", "The permittivity in a field has no check against measurements for such oxides.", "Undoped oxides' soft modes at room temperature, in r²SCAN+rVV10, PBEsol and the LDA: 11 values are off by a mean 17%, 27% and 15%, or with signs −14%, −27% and −9% (mark 15%). That misses.", "Lattice constants from rutile to RuO₂, IrO₂ and SnO₂, in r²SCAN+rVV10, PBEsol and the LDA: 6 changes are off by 10%, 17% and 16% of their mean size (mark 20%); the sign is right in 6, 6 and 6 of 6 (mark 100%). That passes.", "Undoped oxides' lattice constants at room temperature, in r²SCAN+rVV10, PBEsol and the LDA: 12 values are off by a mean 0.2%, 0.3% and 1.2%, or with signs −0.2%, −0.3% and −1.2% (mark 0.5%). That passes.", "Undoped oxides' optical permittivity, which for the first method is PBEsol's on its structure, in r²SCAN+rVV10, PBEsol and the LDA: 7 values are off by a mean 15%, 16% and 15%, or with signs 15%, 16% and 15% (mark 10%). That misses.", "Undoped oxides' gaps, mostly optical ones, in HSE06, the dielectric-dependent hybrid, r²SCAN+rVV10, PBEsol and the LDA: 18 values are off by a mean 8%, 6%, 29%, 42% and 40%, or with signs −2.6%, 3.0%, −29%, −42% and −40% (mark 10%); 11 changes are off by 38%, 20%, 38%, 48% and 43% of their mean size (mark 50%); the sign is right in 10, 11, 10, 9 and 10 of 11 (mark 80%). That passes.", "A ferroelectric cell's permittivity is that of one frozen domain. So a dopant or strain that makes it more polar can lower it here, and yet raise it at room temperature, by bringing the Curie point nearer. No such permittivity has a check against measurements.", "A finer k-mesh moved a soft mode's force constant by up to 0.1 eV/Å² in rutile, anatase and SrTiO₃, which is about 3% of a permittivity of 100, and 30% of one of 1,000. Equivalent axes can differ by as much. Four cases were repeated whole on finer meshes, which moved their gaps by under 1%.", "In the first 63 repeats in Quantum ESPRESSO, with other potentials, PBEsol's 1/ε differed by a median 3%. Soft crystals differed more: KTaO₃'s permittivity was about 330 here and 2,500 there, and BaO's 109 and 75.", "The learned potential slightly favours polar forms. Of the first 135 cells that were searched again from another seed, two ended lower, by 1 and 4 meV per formula unit. "], "static_permittivity_normal_to_the_film": {"r²SCAN+rVV10": 23.5, "PBEsol": 25.5, "LDA": 23.9}, "static_permittivity_along_a_b_c": {"r²SCAN+rVV10": [22.9, 22.9, 26.3], "PBEsol": [24.9, 24.9, 29.7], "LDA": [23.5, 23.5, 28.6]}, "mean_static_permittivity": {"r²SCAN+rVV10": 24.0, "PBEsol": 26.5, "LDA": 25.2}, "principal_static_permittivities": {"r²SCAN+rVV10": [22.3, 23.5, 26.3], "PBEsol": [24.4, 25.5, 29.7], "LDA": [23.0, 23.9, 28.6]}, "optical_permittivity_along_a_b_c": {"PBEsol on the r²SCAN+rVV10 structure": [4.48, 4.48, 4.37], "PBEsol": [4.49, 4.49, 4.37], "LDA": [4.52, 4.52, 4.4]}, "normal to the film": {"static_permittivity's_numerical_range": {"r²SCAN+rVV10": [23.2, 23.8], "PBEsol": [25.1, 25.9], "LDA": [23.6, 24.2]}, "permittivity_between_fields_of_±1_MV_per_cm": {"r²SCAN+rVV10": 23.4, "PBEsol": 25.4, "LDA": 23.9}, "polarisation_gained_in_each_field_uC_per_cm2": {"r²SCAN+rVV10": [1.99, 1.99], "PBEsol": [2.16, 2.16], "LDA": [2.02, 2.02]}, "energy_stored_in_each_field_J_per_cm3": {"r²SCAN+rVV10": [0.99, 0.99], "PBEsol": [1.08, 1.08], "LDA": [1.01, 1.01]}}, "soft_mode_along_a_b_c_per_cm": {"r²SCAN+rVV10": [207, 207, 92], "PBEsol": [168, 168, 88], "LDA": [172, 172, 89]}, "its_share_of_the_ions'_permittivity": {"r²SCAN+rVV10": [0.2, 0.2, 0.1], "PBEsol": [0.1, 0.1, 0.13], "LDA": [0.1, 0.1, 0.13]}, "the_cell's_lowest_and_highest_optical_vibration_per_cm": {"PBEsol": [82, 803]}, "gap_eV": {"r²SCAN+rVV10": 5.03, "PBEsol": 4.42, "LDA": 4.38, "HSE06": 6.15, "dielectric-dependent hybrid": 6.67}, "dielectric-dependent_hybrid's_share_of_exact_exchange": 0.225, "space_group": {"r²SCAN+rVV10": "Pnma", "PBEsol": "Pnma", "LDA": "Pnma"}, "a_b_c_A": {"r²SCAN+rVV10": [3.986, 3.986, 3.897], "PBEsol": [3.984, 3.984, 3.895], "LDA": [3.949, 3.949, 3.859]}, "angles_deg": {"r²SCAN+rVV10": [90.0, 90.0, 87.5], "PBEsol": [90.0, 90.0, 87.5], "LDA": [90.0, 90.0, 87.4]}, "volume_per_formula_unit_A3": {"r²SCAN+rVV10": 61.85, "PBEsol": 61.76, "LDA": 60.12}, "mean_polar_shift_of_Hf_along_a_b_c_A": {"r²SCAN+rVV10": [0.0, 0.0, 0.0], "PBEsol": [0.0, 0.0, 0.0], "LDA": [0.0, 0.0, 0.0]}, "mean_angle_at_the_anions_that_join_octahedra_deg": {"r²SCAN+rVV10": 145.4, "PBEsol": 145.1, "LDA": 144.3}, "as_a_film": {"normal_along_a_b_c": [0.71, 0.71, 0.0], "mean_stress_in_the_plane_GPa": {"r²SCAN+rVV10": -4.2, "PBEsol": -4.0, "LDA": -4.0}, "energy_over_the_stress-free_cell_meV_per_formula_unit": {"r²SCAN+rVV10": 24.4, "PBEsol": 23.0, "LDA": 21.7}}, "what_explains_them_in_r²SCAN+rVV10": {"by_element": {"Ca": {"mean_bond_A": 2.429, "shortest_bond_A": 2.291, "coordination": 6.5, "largest_shift_A": 0.32, "mean_PBEsol_born_charge_along_a_b_c_e": [2.45, 2.45, 2.34]}, "Hf": {"mean_bond_A": 2.072, "shortest_bond_A": 2.055, "coordination": 6.0, "largest_shift_A": 0.0, "mean_PBEsol_born_charge_along_a_b_c_e": [5.62, 5.62, 5.57]}, "O": {"largest_shift_A": 0.65, "mean_PBEsol_born_charge_along_a_b_c_e": [-2.69, -2.69, -2.64]}}, "framework's_bonds": {"ideal": 24, "lost": 0, "new": 0}, "valence_edge": {"over_the_mean_potential_at_the_oxygen_cores_eV": 121.55, "elements'_shares": {"O": 0.94, "Hf": 0.05}}, "conduction_edge": {"over_the_mean_potential_at_the_oxygen_cores_eV": 126.58, "elements'_shares": {"Hf": 0.85, "O": 0.08, "Ca": 0.07}}}, "changes": {"from": "perovskite CaHfO₃, as a (110) film at 0% biaxial strain", "1000 over the static permittivity normal to the film": {"r²SCAN+rVV10": 10.8, "PBEsol": 12.2, "LDA": 13.3, "methods_agree_on_the_sign": "yes"}, "1000 over the mean static permittivity": {"r²SCAN+rVV10": 6.5, "PBEsol": 7.0, "LDA": 7.1, "methods_agree_on_the_sign": "yes"}, "the permittivity between fields of ±1 MV/cm normal to the film": {"r²SCAN+rVV10": -7.9, "PBEsol": -11.5, "LDA": -11.0, "methods_agree_on_the_sign": "yes"}, "the gap, in eV": {"r²SCAN+rVV10": 0.04, "PBEsol": 0.03, "LDA": 0.02, "HSE06": 0.04, "dielectric-dependent hybrid": 0.04, "methods_agree_on_the_sign": "too close to tell"}}, "second_code": {"method": "PBEsol in Quantum ESPRESSO 7.5, with PseudoDojo's norm-conserving potentials at 100 Ry, on VASP's PBEsol structure and k-points. It has its own optical permittivity, Born charges and forces, with the ions free only along VASP's responses to fields. A negative inverse means that this structure is unstable there.", "1000_over_each_principal_static_permittivity": {"VASP": [33.7, 39.3, 41.0], "Quantum ESPRESSO": [33.5, 37.6, 39.2]}, "mean_optical_permittivity": {"VASP": 4.45, "Quantum ESPRESSO": 4.4}, "its_pressure_less_VASP's_GPa": -2.0}, "r²SCAN+rVV10_structure": {"cell_A": [[4.073, 4.073, 0.0], [3.897, -3.897, 0.0], [0.0, 0.0, -7.794]], "fractional_positions": {"Ca": "0.0542 0.9862 0.5000; 0.9458 0.0138 0.0000; 0.5542 0.5138 0.5000; 0.4458 0.4862 0.0000", "Hf": "0.0000 0.5000 0.7500; 0.0000 0.5000 0.2500; 0.5000 0.0000 0.7500; 0.5000 0.0000 0.2500", "O": "0.9585 0.3897 0.5000; 0.0415 0.6103 0.0000; 0.2014 0.1979 0.8067; 0.4585 0.1103 0.5000; 0.2014 0.1979 0.1933; 0.5415 0.8897 0.0000; 0.2986 0.6979 0.6933; 0.2986 0.6979 0.3067; 0.7014 0.3021 0.8067; 0.7986 0.8021 0.6933; 0.7014 0.3021 0.1933; 0.7986 0.8021 0.3067"}}, "run_times": ["a search with the learned potential PET-MAD, 2 runs (20 atoms): 56 to 69 s each on 16 vCPUs (AMD EPYC, Intel Xeon).", "PBEsol permittivity and Born charges by perturbation theory in Quantum ESPRESSO (20 atoms): 895 s on 16 vCPUs (Intel Xeon).", "PBEsol forces on displaced atoms in Quantum ESPRESSO, 3 runs (20 atoms): 221 to 276 s each on 16 vCPUs (AMD EPYC, Intel Xeon)."]}